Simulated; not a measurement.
{"formula": "BaV2O6·H2O", "space_group": "P2_12_12_1", "property": "relaxed structure and ground state", "method": {"name": "r²SCAN+D4", "program": "dft", "in_general": "The crystal is relaxed with density functional theory in a plane-wave PAW code, using r²SCAN+D4, with spin. That is r²SCAN, a meta-GGA functional, with the D4 correction for dispersion forces. DFT starts from a learned potential's guess (PET-MAD or PET-OMat) where that lies near the starting structure, and from the starting structure too where the guess goes far. A few collinear magnetic orders are tried wherever a moment survives, and the relaxation keeps the starting symmetry unless such an order lowers it. All this is at 0 K, for perfectly ordered crystals, without zero-point energy, spin–orbit coupling or a Hubbard U. D4 adds an attraction between pairs of atoms, whose strength goes by their elements, their numbers of neighbours and their estimated charges, and a term for triples. For many elements the pairs' strength can change abruptly with the number of neighbours, which put steps of up to 40 meV per atom in the energies of their measured crystals as we scaled the cells. Such steps turned up with Be, Na, Mg, K, Ca, Cr, Mn, Fe, Co, Ni, Rb, Sr, Tc, Ru, Pd, In, Sn, Cs, Ba, Eu, Re, Os, Tl and Pb, though seldom with some of them. Smaller ones, of up to about 7 meV per atom, also turned up with some of the other elements, most often Mo and W."}, "notes": ["The dispersion term of r²SCAN+D4 can change abruptly with an atom's number of neighbours. As we scaled measured crystals' cells, this put steps of up to 10 meV per atom in the energies of some with Ba. We didn't check this crystal or its elements' references for such a step. One could make its cell and energy wrong."], "structure": {"cell": {"a": 7.366, "b": 8.985, "c": 9.652}, "sites": [["Ba", "4a", 0.2387, 0.1024, 0.4756], ["V", "4a", 0.034, 0.7695, 0.6765], ["V", "4a", 0.2258, 0.4949, 0.4941], ["O", "4a", 0.0076, 0.2384, 0.6588], ["O", "4a", 0.0559, 0.593, 0.5915], ["O", "4a", 0.1099, 0.3798, 0.3939], ["O", "4a", 0.1119, 0.8574, 0.3298], ["O", "4a", 0.1391, 0.6053, 0.0911], ["O", "4a", 0.1498, 0.3754, 0.8931], ["O", "4a", 0.2203, 0.8691, 0.6709], ["H", "4a", 0.0156, 0.8704, 0.2611], ["H", "4a", 0.1518, 0.7555, 0.32]], "relaxed_in": "r²SCAN+D4", "starting_structure": "one from the Crystallography Open Database (Avtamonova et al., Izvestiya Akademii Nauk SSSR, Neorganicheskie Materialy, 1988), to which we added H by geometry", "before_relaxation": {"space_group": "P2_12_12_1", "cell": {"a": 7.412, "b": 9.011, "c": 9.741}, "sites": [["Ba", "4a", 0.2448, 0.0999, 0.4794], ["V", "4a", 0.0343, 0.7667, 0.6771], ["V", "4a", 0.2296, 0.4954, 0.4953], ["O", "4a", 0.0089, 0.2387, 0.6584], ["O", "4a", 0.054, 0.5894, 0.5916], ["O", "4a", 0.118, 0.3785, 0.396], ["O", "4a", 0.125, 0.861, 0.321], ["O", "4a", 0.1341, 0.6052, 0.0925], ["O", "4a", 0.144, 0.3736, 0.8959], ["O", "4a", 0.2213, 0.8639, 0.6709], ["H", "4a", 0.0615, 0.8351, 0.2348], ["H", "4a", 0.1735, 0.7696, 0.3637]]}}, "values": {"volume_Å3_per_atom": 13.31, "density_g_per_cm3": 3.67, "formation_energy_eV_per_atom": -2.428, "band_gap_eV": 3.52, "least_direct_gap_eV": 3.56, "magnetic_order": "none"}, "notes_on_the_results": {"notes": ["Relaxed BaV₂O₆·H₂O: space group P2_12_12_1, 48 atoms in the primitive cell, 13.31 Å³ per atom, 3.67 g/cm³", "Neighbours: Ba has 10 O at 2.74 to 3.01 Å [1 more O at 3.61 Å]. V1 and V2 have 4 O at 1.64 to 1.80 Å [VO₄ tetrahedron, angles 105 to 113°]. O1, O3, O5 and O7 have 1 V at 1.64 to 1.65 Å and 2 Ba at 2.74 to 3.01 Å. O2 has 2 V at 1.79 and 1.80 Å (137° apart) and 1 Ba at 2.99 Å. O4 has 2 H at 0.97 and 0.98 Å (106° apart) and 1 Ba at 2.78 Å. O6 has 2 V at 1.77 and 1.79 Å (161° apart). H1 has 1 O at 0.98 Å, and faces 1 O at 1.76 Å (O–H···O 164°). H2 has 1 O at 0.97 Å, and faces 1 O at 2.00 Å (O–H···O 138°). The shortest V–V distance is 3.34 Å and Ba–V 3.53 Å.", "DFT ends in this structure both from the starting structure and from a learned potential's guess.", "Formation energy: −2.428 eV per atom, from bcc Ba (space group Im-3m), bcc V (space group Im-3m), O₂ molecules and H₂ molecules.", "Magnetism: no moments survive from a start with parallel spins.", "Band gap (r²SCAN+D4): 3.52 eV, indirect, from Γ to the zone-boundary point k = (0.5, 0.5, 0). The least direct gap is 3.56 eV, at Γ. Here k is in the reciprocal axes of the conventional cell."]}, "run_times": {"this_calculation": ["The learned potential PET-OMat, first guess at the structure, which DFT may not use (48 atoms): 13 s on 4 vCPUs (Intel Xeon).", "r²SCAN+D4 single point, 3 runs (48 atoms): from 27 s (72 k-points) to 43 s (3×3×3 k-mesh, spin-polarised) on 16 vCPUs, summing to 1.7 min.", "r²SCAN+D4 relaxation, 2 runs (48 atoms): 46 s (3×3×3 k-mesh, 10 steps) and 50 s (12 k-points, 7 steps) on 16 vCPUs.", "r²SCAN+D4 single point with band energies, 2 runs (48 atoms, 3×3×3 k-mesh): 27 s (bands at 8 k-points) and 39 s (bands at 43 k-points) on 16 vCPUs.", "Together these used 72 vCPU-minutes."]}}